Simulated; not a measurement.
{"formula": "AgCuZnGeTe4", "space_group": "I-4", "property": "Seebeck coefficient against doping and temperature", "of": {"carriers": "electrons"}, "method": {"name": "Boltzmann equation at a constant relaxation time, on r²SCAN's bands with spin–orbit coupling and without rVV10", "program": "The DFT code and BoltzTraP2 26.3.1", "known_error": "In our tests on six undoped semimetals at 300 K, it had the wrong sign in four, and missed the measured coefficients by 9 to 177 μV/K. In later tests with the DFT code on ScAs and WSi₂, whose bands overlap by over 1 eV, it had the right signs, and missed their small coefficients by up to 7 μV/K. Our only test on a doped crystal whose bands overlap by over 0.1 eV in r²SCAN was Cu₃SbSe₄, which is really a semiconductor, and there it missed measured coefficients by up to 340 μV/K."}, "notes": ["BoltzTraP2 interpolated the bands from 405 k-points that symmetry leaves distinct, and misses further points near the edges by about 1 meV.", "Each mass is that of one parabolic band with as many electrons and the same conductivity or Seebeck coefficient. Those are of the electrons alone, and count the undoped crystal's own among them.", "The values without an axis are for grains of all orientations side by side.", "While one sign of carrier conducts, the coefficient depends on how the relaxation time changes with energy, and not on its length. The second set of values has scattering in proportion to the density of states, which in doped crystals missed measurements by more, nearly always falling short, and sometimes had the wrong sign. Among undoped semimetals it had the measured sign in CoSi, NbP, NbAs, TaAs and ScAs, but on r²SCAN's bands not in Fe₂VAl.", "Doping only moves the Fermi level in the static crystal's bands, which is crude at 10²¹ per cm³. Phonon drag and polarons are left out, and whether the crystal can be so doped or so heated isn't calculated.", "The remaining notes are on the crystal's structure and ground state.", "r²SCAN+rVV10 puts Cu's and Ag's filled d levels too high, so such a compound's gap is typically 0.6 to 1.1 eV too narrow, and can close."], "caution": "Some of these results are doubtful; see the notes after them.", "values": {"net_doping_per_cm3": [1e+18, 1e+19, 1e+20, 1e+21], "seebeck_coefficient_microvolt_per_K": {"300 K": [-7, -9, -30, -26], "600 K": [-12, -15, -45, -53], "900 K": [-9, -12, -42, -71]}, "seebeck_coefficient_with_scattering_by_density_of_states_microvolt_per_K": {"300 K": [-26, -28, -36, 13], "600 K": [-32, -33, -33, 19], "900 K": [-25, -25, -25, 17]}, "seebeck_coefficient_by_axis_microvolt_per_K": {"a": {"300 K": [-12, -15, -35, -29], "600 K": [-24, -27, -57, -57], "900 K": [-26, -29, -59, -78]}, "c": {"300 K": [6, 4, -16, -9], "600 K": [17, 14, -12, -23], "900 K": [38, 36, 12, -29]}}, "conductivity_over_relaxation_time_1e18_per_ohm_m_s": {"300 K": [9.5, 9.6, 11, 41], "600 K": [12, 12, 13, 41], "900 K": [15, 15, 16, 39]}, "conductivity_over_relaxation_time_by_axis_1e18_per_ohm_m_s": {"a": {"300 K": [10, 10, 12, 55], "600 K": [12, 12, 14, 53], "900 K": [16, 16, 18, 51]}, "c": {"300 K": [8.5, 8.5, 9.0, 15], "600 K": [9.9, 9.9, 10, 16], "900 K": [12, 12, 12, 16]}}, "undoped_seebeck_coefficient_microvolt_per_K": {"300 K": -7, "600 K": -12, "900 K": -8}, "undoped_seebeck_coefficient_with_scattering_by_density_of_states_microvolt_per_K": {"300 K": -26, "600 K": -32, "900 K": -25}, "undoped_seebeck_coefficient_by_axis_microvolt_per_K": {"a": {"300 K": -12, "600 K": -23, "900 K": -26}, "c": {"300 K": 6, "600 K": 17, "900 K": 38}}, "undoped_conductivity_over_relaxation_time_1e18_per_ohm_m_s": {"300 K": 9.5, "600 K": 12, "900 K": 15}, "undoped_conductivity_over_relaxation_time_by_axis_1e18_per_ohm_m_s": {"a": {"300 K": 10, "600 K": 12, "900 K": 16}, "c": {"300 K": 8.5, "600 K": 9.9, "900 K": 12}}, "undoped_carriers_of_each_sign_per_cm3": {"300 K": 6.3e+19, "600 K": 8.5e+19, "900 K": 1.2e+20}, "fermi_level_above_the_conduction_band_bottom_eV": {"300 K": [0.14, 0.15, 0.2, 0.51], "600 K": [0.15, 0.15, 0.2, 0.49], "900 K": [0.15, 0.15, 0.2, 0.46]}, "conductivity_mass_in_electron_masses": {"300 K": [0.29, 0.3, 0.33, 0.68], "600 K": [0.33, 0.34, 0.36, 0.69], "900 K": [0.4, 0.4, 0.43, 0.72]}, "seebeck_mass_in_electron_masses": {"300 K": [0.39, 0.4, 0.43, 0.87], "600 K": [0.44, 0.44, 0.47, 0.89], "900 K": [0.51, 0.51, 0.54, 0.85]}, "highest_power_factor_over_relaxation_time_1e10_W_per_m_K2_s": {"300 K": 2.8, "600 K": 11, "900 K": 20}, "doping_at_that_power_factor_per_cm3": {"300 K": 1e+21, "600 K": 1e+21, "900 K": 1e+21}, "seebeck_coefficient_at_that_power_factor_microvolt_per_K": {"300 K": -26, "600 K": -53, "900 K": -71}, "overlap_of_these_bands_eV": 0.23}, "structure": {"cell": {"a": 6.098, "c": 12.204}, "sites": [["Ag", "2a", 0, 0, 0], ["Cu", "2b", 0, 0, 0.5], ["Zn", "2c", 0, 0.5, 0.25], ["Ge", "2d", 0, 0.5, 0.75], ["Te", "8g", 0.2345, 0.2393, 0.6236]], "relaxed_in": "r²SCAN+rVV10", "starting_structure": "a calculated one from the Open Quantum Materials Database"}, "ground_state": {"method": "r²SCAN+rVV10", "program": "dft", "energy_above_hull_meV_per_atom": 25, "magnetic_order": "none"}, "notes_on_the_results": {"notes": ["The undoped crystal's own electrons and holes change the coefficient by 10 μV/K or more up to 10²⁰ per cm³ at 300 K, up to 10²⁰ at 600 K and up to 10²⁰ at 900 K, and the second set's often at heavier doping and lower temperature too. Those values hang on the overlap, and on giving electrons and holes the same relaxation time. r²SCAN can close a real gap. HSE06 gives these bands a gap of 0.19 eV.", "The bands have an overlap of 0.23 eV, against an overlap of 0.11 eV without spin–orbit coupling. A narrow gap or an overlap can change much with the method, and these results with it.", "Within 0.3 eV of their bottom, the conduction bands have minima at the zone-boundary point k = (0.5, 0.5, 0) (2 valleys) and at Γ (one valley, 0.25 eV higher). Here k is in the reciprocal axes of the conventional cell. Valleys with a barrier of under 15 meV between them count as one.", "If the real crystal has a gap, even HSE06 may leave it too narrow or closed, since the structure was relaxed without one, which can move the bonds that set it.", "The undoped values hang on the overlap, and the coefficient above all on the assumption that electrons and holes have the same relaxation time.", "The highest power factor is sought among the dopings of 10¹⁷ to 10²¹ per cm³ that give the coefficient the carriers' own sign, and leave the Fermi level within 0.5 eV of the overlap. At 300, 600 and 900 K it is still rising at one of those limits. At 300, 600 and 900 K its coefficient is under 100 μV/K in size, so the carriers' own conduction of heat would leave a poor thermoelectric."]}, "run_times": {"this_property": ["r²SCAN single point, 2 runs (8 atoms): 12 s (4×4×4 k-mesh) and 32 s (432 k-points) on 4 vCPUs (AMD EPYC).", "r²SCAN single point with band energies, 2 runs (8 atoms, 200 k-points): 20 s (bands at 162 k-points) and 34 s (bands at 476 k-points) on 16 vCPUs (AMD EPYC).", "r²SCAN single point with band energies (8 atoms, 200 k-points, bands at 18 k-points): 23 s on 4 vCPUs (AMD EPYC).", "r²SCAN+SOC single point with band energies, 4 runs (8 atoms, 245 k-points): from 29 s (bands at 17 k-points) to 2.5 min (bands at 255 k-points) on 16 vCPUs (AMD EPYC), summing to 5.1 min.", "BoltzTraP2, band interpolation and Boltzmann transport (8 atoms, 8 bands, 405 irreducible k-points): 12 s on 4 vCPUs (AMD EPYC).", "BoltzTraP2, band interpolation and search for valleys (8 atoms, 8 bands, 405 irreducible k-points): 11 s on 4 vCPUs (AMD EPYC).", "Together these used 1.7 vCPU-hours."]}}